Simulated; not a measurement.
{"formula": "MgFe2O4", "space_group": "Imma", "property": "the optical frequencies, with the atoms that move in each", "method": {"name": "lattice dynamics at Γ, starting from the crystal as relaxed in HSE06+D3", "program": "our DFT code", "run_in": "HSE06+D3", "as_run": ["Our DFT code calculated the vibrations at Γ by perturbation theory in HSE06+D3, for the relaxed crystal, in its magnetic order. The force constants come from a coarser k-mesh than usual, on which soft polar vibrations come out too soft."], "in_general": "The harmonic frequencies at the zone centre of the primitive cell are calculated in the ground state's own method and magnetic order, for a metal or an insulator. They leave out the longitudinal shift, anharmonicity and the rest of the zone, so they can't show that a crystal is stable. Against 15 or more crystals' measurements, r²SCAN's and HSE06's highest frequency was typically 2 or 3% off, more if soft. Our DFT code gives the force constants, or VASP the forces on displaced atoms, from which our own scripts take them. The scripts impose the crystal's symmetry and the acoustic sum rule, and find the modes.", "caveats": ["The real crystal is a cubic spinel that is mostly inverse, with Mg and Fe mixed on the octahedral sites. This is an ordered model of the wholly inverse one, in Imma, whose a and b axes lie at 45° to the cube's."]}, "notes": ["Our DFT code calculated the vibrations at Γ by perturbation theory in HSE06+D3, for the relaxed crystal, in its magnetic order. The force constants come from a coarser k-mesh than usual, on which soft polar vibrations come out too soft."], "caution": "Some of these results are doubtful; see the notes after them.", "structure": {"cell": {"a": 5.875, "b": 5.877, "c": 8.292}, "sites": [["Mg", "4a", 0, 0, 0], ["Fe", "4c", 0.25, 0.25, 0.25], ["Fe", "4e", 0, 0.25, 0.6196], ["O", "8h", 0, 0.0131, 0.2486], ["O", "8i", 0.2413, 0.25, 0.0117]], "relaxed_in": "HSE06+D3", "starting_structure": "a guess, made by putting its elements into the structure of NiFe2O4 from the Materials Project"}, "values": {"lowest_optical_vibration_at_Γ_in_cm⁻¹": 146, "highest_vibration_at_Γ_without_the_longitudinal_shift_in_cm⁻¹": 736}, "notes_on_the_results": {"notes": ["Optical vibrations at Γ in cm⁻¹, each with the element that has the largest share of its kinetic energy: 146 (84% Fe), 156 (72% Fe), 189 (55% Mg), 196 (92% Fe), 216 (77% Fe), 222 (77% Fe), 225 (79% Fe), 225 (69% Fe), 238 (45% Fe), 285 (60% Fe), 289 (56% Mg), 329 (79% O), 331 (100% O), 331 (99% O), 338 (100% O), 344 (100% O), 355 (99% O), 392 (58% O), 399 (50% O), 408 (70% O), 417 (74% O), 417 (52% O), 420 (51% Mg), 440 (47% Fe), 444 (59% Mg), 487 (87% O), 499 (85% O), 502 (74% Mg), 503 (83% O), 509 (96% O), 518 (91% O), 541 (85% O), 553 (84% O), 569 (93% O), 575 (84% O), 593 (94% O), 631 (93% O), 712 (98% O), 736 (100% O). In a polar crystal these are the transverse frequencies.", "Each element's frequency in cm⁻¹, if one of its atoms moved in every primitive cell, all in step, with the other atoms held, as a root mean square over sites and directions: Mg 373, Fe 293 and O 471. The root mean square of all the frequencies at Γ, with the three acoustic ones as zero, is 414 cm⁻¹."], "on_the_method": {"caveats": ["D3's coefficients change steeply with this crystal's size, which may have given it a false cell, energy, modulus or magnetic order."]}}, "run_times": {"this_calculation": ["Our DFT code, HSE06+D3 DFPT Γ-point phonons with their ground state (14 atoms, 3×3×3 k-mesh, spin-polarised): 19 min on 16 vCPUs (AMD EPYC)."]}}